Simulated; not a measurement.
{"material": "amorphous Sn₀.₆Sc₀.₄O₁.₈ on SiGe₃", "family": "amorphous insulators on silicon, germanium and other cubic channels", "design": {"channel": "SiGe3", "host": "Sn", "guest": "Sc", "share": 0.4, "nitrogen": 0}, "what": "one cell of amorphous Sn₀.₆Sc₀.₄O₁.₈", "formula": "Sc16Sn24O72", "method": "Quenched from the melt with the learned potential PET-MAD, which also gave the vibrations, and relaxed with its cell in r²SCAN (our DFT code). The gap with vibrations is from one snapshot, so its difference from the gap at rest is noisy. A gap is at Γ. It passes over one filled level for every 20 anions, and up to as many empty ones that are spread over fewer than ten atoms. The optical permittivity is from r²SCAN in VASP.", "check_against_measurements": {"summary": "This method failed its check, against internal photoemission from one group on 12 channels and photoemission from seven groups on silicon. Between channels, a change in the insulator's conduction edge over the channel's valence edge was 0.68 eV off (root mean square), where 0.5 was allowed and predicting no change gives 0.70. A change of insulator was 0.69 eV off for electrons, against 0.64, and 0.87 for holes, against 0.92. Without silica, both were about twice as far off as predicting no change. Against internal photoemission, the conduction edges of insulators other than silica lay 0.5 eV too low on silicon, on average, and 0.5 eV too high on germanium. Barriers for holes were 0.7 eV too high on average, and Al₂O₃'s and HfO₂'s on silicon 0.9 to 2.3 eV too high. Nine of the alloy channels weren't compared, SiGe among them. The channel's gap, which the barrier for electrons subtracts, is unchecked, as are the density, the permittivity and the bonds.", "properties": {}}, "caveats": ["By our own rule, a cell is partly crystallised if its cations' strongest Bragg peak is over half a perfect crystal's. Glassy ones have 0.15 to 0.4 of it, and some lie between.", "The hybrid's gaps of these glasses can miss those of real films by about 2 eV either way. Silica's is 9.9 eV against a measured 8.9 (Afanas'ev and Stesmans, 2000)."], "quench_ps": 14.1, "partly_crystallised": false, "density_g_cm3": 5.424, "optical_permittivity_zz": 4.119, "gap_ev": {"r2scan": 2.478, "hse06": 3.499, "dielectric_dependent_pbe0": 4.171, "dielectric_dependent_pbe0_with_vibrations": 3.881}, "cations": {"Sc": {"anions_around": 6.062, "median_bond_angstrom": 2.103}, "Sn": {"anions_around": 5.583, "median_bond_angstrom": 2.053}}, "largest_force_left_ev_angstrom": 0.031, "structure_from_learned_potential": {"lattice_angstrom": [[11.329, 0.0, 0.0], [0.0, 11.329, 0.0], [0.0, 0.0, 11.329]], "sites_fractional": [["Sn", 0.8088, 0.5025, 0.5244], ["Sc", 0.5026, 0.1891, 0.853], ["O", 0.2126, 0.1344, 0.2023], ["Sn", 0.3034, 0.555, 0.4764], ["O", 0.4749, 0.8137, 0.0606], ["O", 0.6548, 0.1133, 0.2783], ["Sn", 0.2627, 0.2689, 0.5066], ["Sn", 0.8366, 0.7564, 0.3071], ["Sn", 0.5534, 0.9621, 0.6574], ["O", 0.9565, 0.4163, 0.9796], ["Sn", 0.4892, 0.5068, 0.9264], ["O", 0.2313, 0.9787, 0.8116], ["O", 0.7154, 0.6367, 0.5925], ["O", 0.1011, 0.8108, 0.935], ["O", 0.8157, 0.2538, 0.8951], ["O", 0.0785, 0.3648, 0.7852], ["O", 0.5618, 0.5914, 0.785], ["O", 0.5945, 0.3585, 0.9074], ["O", 0.7895, 0.476, 0.7959], ["Sn", 0.4464, 0.3471, 0.2901], ["O", 0.6124, 0.3522, 0.3529], ["O", 0.8471, 0.8604, 0.9914], ["O", 0.1137, 0.8835, 0.5882], ["Sn", 0.3983, 0.6867, 0.1749], ["O", 0.2654, 0.677, 0.6021], ["Sn", 0.8207, 0.9054, 0.8088], ["O", 0.98, 0.7458, 0.1915], ["O", 0.5801, 0.2158, 0.6907], ["O", 0.4825, 0.0113, 0.8054], ["O", 0.2438, 0.7747, 0.1541], ["O", 0.5386, 0.791, 0.6129], ["Sn", 0.2325, 0.6603, 0.9018], ["Sn", 0.216, 0.0297, 0.6464], ["Sc", 0.6081, 0.2471, 0.5121], ["O", 0.3397, 0.5207, 0.8159], ["O", 0.1049, 0.1723, 0.9422], ["Sn", 0.9798, 0.2077, 0.8138], ["Sn", 0.6504, 0.5551, 0.2063], ["O", 0.7519, 0.7018, 0.1614], ["Sc", 0.2595, 0.3572, 0.7666], ["Sc", 0.1342, 0.7087, 0.2906], ["Sn", 0.7327, 0.6513, 0.772], ["O", 0.5463, 0.6923, 0.284], ["O", 0.0808, 0.5394, 0.2334], ["O", 0.2951, 0.4204, 0.5973], ["O", 0.3596, 0.5953, 0.0243], ["Sc", 0.4218, 0.6702, 0.6926], ["O", 0.1035, 0.5954, 0.0049], ["O", 0.3591, 0.273, 0.8863], ["Sn", 0.0921, 0.4361, 0.0897], ["Sc", 0.404, 0.0457, 0.4327], ["O", 0.4643, 0.0884, 0.0031], ["O", 0.2419, 0.3615, 0.0698], ["O", 0.2354, 0.0935, 0.4692], ["Sc", 0.9484, 0.1827, 0.5331], ["Sc", 0.8373, 0.0005, 0.1157], ["O", 0.7164, 0.0023, 0.7115], ["Sc", 0.2954, 0.1978, 0.0455], ["Sn", 0.742, 0.0137, 0.4112], ["O", 0.8752, 0.7617, 0.7274], ["Sc", 0.7675, 0.2788, 0.2842], ["O", 0.943, 0.0267, 0.8554], ["O", 0.0594, 0.1225, 0.6637], ["O", 0.8838, 0.4018, 0.399], ["O", 0.4331, 0.2281, 0.4404], ["O", 0.7019, 0.8332, 0.412], ["O", 0.8636, 0.1684, 0.1713], ["O", 0.1214, 0.5761, 0.4549], ["O", 0.4807, 0.4921, 0.1955], ["O", 0.1082, 0.6235, 0.7725], ["Sn", 0.5973, 0.6985, 0.4656], ["Sc", 0.2474, 0.9513, 0.201], ["O", 0.2847, 0.2026, 0.6713], ["O", 0.8709, 0.6235, 0.9202], ["O", 0.3814, 0.9691, 0.5891], ["O", 0.089, 0.3048, 0.4855], ["O", 0.0098, 0.1006, 0.3749], ["Sn", 0.5341, 0.0608, 0.1605], ["O", 0.5846, 0.0446, 0.4992], ["Sc", 0.7208, 0.3121, 0.7438], ["Sc", 0.7765, 0.4048, 0.9811], ["O", 0.1503, 0.8864, 0.3335], ["Sc", 0.6499, 0.7885, 0.0317], ["O", 0.9698, 0.7559, 0.428], ["Sc", 0.0816, 0.6927, 0.605], ["O", 0.7475, 0.413, 0.1591], ["O", 0.9485, 0.5459, 0.6263], ["O", 0.0253, 0.9968, 0.1066], ["O", 0.4165, 0.9771, 0.267], ["Sn", 0.0224, 0.9325, 0.443], ["O", 0.8758, 0.2592, 0.6751], ["O", 0.6928, 0.3875, 0.5819], ["Sn", 0.9693, 0.7288, 0.0196], ["O", 0.3543, 0.7657, 0.8318], ["O", 0.3058, 0.6495, 0.3264], ["O", 0.4751, 0.5831, 0.5205], ["O", 0.7747, 0.191, 0.4491], ["Sn", 0.0574, 0.4301, 0.3687], ["O", 0.7415, 0.5986, 0.3725], ["O", 0.2902, 0.3976, 0.3665], ["Sc", 0.3858, 0.9233, 0.9216], ["O", 0.4413, 0.2223, 0.1724], ["O", 0.2622, 0.9959, 0.0293], ["Sn", 0.04, 0.1471, 0.2087], ["O", 0.6705, 0.7994, 0.8535], ["O", 0.6648, 0.9613, 0.0899], ["O", 0.8516, 0.937, 0.2826], ["Sn", 0.9746, 0.5091, 0.8099], ["O", 0.0343, 0.3229, 0.2225], ["O", 0.6191, 0.5869, 0.0244], ["Sn", 0.1055, 0.9914, 0.9392], ["O", 0.8791, 0.9963, 0.5263]]}, "structure_after_r2scan": {"lattice_angstrom": [[11.166, 0.07, -0.045], [0.07, 11.341, 0.069], [-0.045, 0.069, 11.412]], "sites_fractional": [["Sn", 0.8116, 0.5002, 0.5247], ["Sc", 0.5004, 0.1869, 0.8502], ["O", 0.2137, 0.1321, 0.2028], ["Sn", 0.3036, 0.5538, 0.4769], ["O", 0.4754, 0.8104, 0.0604], ["O", 0.6535, 0.1114, 0.2786], ["Sn", 0.2642, 0.2671, 0.5096], ["Sn", 0.836, 0.7573, 0.3062], ["Sn", 0.5548, 0.9614, 0.6582], ["O", 0.9547, 0.42, 0.9817], ["Sn", 0.491, 0.5092, 0.9245], ["O", 0.2318, 0.9801, 0.814], ["O", 0.7171, 0.635, 0.591], ["O", 0.1039, 0.8117, 0.9354], ["O", 0.8154, 0.2539, 0.8932], ["O", 0.078, 0.365, 0.7878], ["O", 0.563, 0.5941, 0.7848], ["O", 0.5941, 0.3586, 0.9057], ["O", 0.7893, 0.4788, 0.7979], ["Sn", 0.4414, 0.3462, 0.2866], ["O", 0.6098, 0.3522, 0.3512], ["O", 0.8479, 0.8615, 0.991], ["O", 0.1134, 0.8839, 0.59], ["Sn", 0.3975, 0.6832, 0.1745], ["O", 0.2633, 0.6756, 0.6], ["Sn", 0.8225, 0.9058, 0.8087], ["O", 0.9801, 0.7485, 0.1903], ["O", 0.5772, 0.2193, 0.6901], ["O", 0.4849, 0.0105, 0.8055], ["O", 0.2411, 0.7724, 0.1559], ["O", 0.5422, 0.7914, 0.6124], ["Sn", 0.2329, 0.6611, 0.8998], ["Sn", 0.216, 0.029, 0.6486], ["Sc", 0.607, 0.2479, 0.5125], ["O", 0.3397, 0.5212, 0.8152], ["O", 0.1046, 0.1731, 0.9438], ["Sn", 0.9791, 0.2076, 0.8129], ["Sn", 0.6516, 0.5543, 0.2078], ["O", 0.7521, 0.7007, 0.1617], ["Sc", 0.2604, 0.3586, 0.7648], ["Sc", 0.1321, 0.7075, 0.293], ["Sn", 0.734, 0.6552, 0.7682], ["O", 0.5457, 0.6913, 0.2848], ["O", 0.0758, 0.5395, 0.2332], ["O", 0.2997, 0.4187, 0.5959], ["O", 0.3611, 0.5975, 0.0216], ["Sc", 0.4215, 0.6734, 0.6907], ["O", 0.1061, 0.5945, 0.0057], ["O", 0.3561, 0.2737, 0.8877], ["Sn", 0.0913, 0.4365, 0.0923], ["Sc", 0.4024, 0.0434, 0.4319], ["O", 0.4653, 0.0894, 0.0027], ["O", 0.2447, 0.3619, 0.0786], ["O", 0.2331, 0.0935, 0.4726], ["Sc", 0.9466, 0.1841, 0.5336], ["Sc", 0.8383, 0.9997, 0.1158], ["O", 0.7173, 0.0063, 0.713], ["Sc", 0.2946, 0.1979, 0.0449], ["Sn", 0.7409, 0.0133, 0.4106], ["O", 0.8744, 0.7666, 0.7202], ["Sc", 0.7675, 0.2783, 0.2848], ["O", 0.9431, 0.0275, 0.8567], ["O", 0.0578, 0.1226, 0.666], ["O", 0.8847, 0.399, 0.4005], ["O", 0.4314, 0.2259, 0.4377], ["O", 0.7004, 0.8334, 0.4093], ["O", 0.8615, 0.1681, 0.1691], ["O", 0.119, 0.5738, 0.4543], ["O", 0.4793, 0.4934, 0.1962], ["O", 0.1081, 0.624, 0.773], ["Sn", 0.5988, 0.6986, 0.4652], ["Sc", 0.2447, 0.9482, 0.1995], ["O", 0.2868, 0.2014, 0.6736], ["O", 0.8745, 0.6313, 0.9144], ["O", 0.3818, 0.9681, 0.5905], ["O", 0.0888, 0.3044, 0.4886], ["O", 0.008, 0.1017, 0.3751], ["Sn", 0.5331, 0.0594, 0.1607], ["O", 0.5842, 0.0437, 0.5], ["Sc", 0.7173, 0.3174, 0.7435], ["Sc", 0.7733, 0.4019, 0.9825], ["O", 0.1529, 0.8848, 0.3361], ["Sc", 0.6523, 0.7877, 0.03], ["O", 0.9711, 0.757, 0.4266], ["Sc", 0.0784, 0.6921, 0.6048], ["O", 0.7486, 0.4125, 0.1603], ["O", 0.9497, 0.5457, 0.6284], ["O", 0.0286, 0.9962, 0.1083], ["O", 0.4163, 0.9757, 0.2671], ["Sn", 0.024, 0.9334, 0.4434], ["O", 0.8743, 0.2624, 0.6741], ["O", 0.6909, 0.3891, 0.5797], ["Sn", 0.9727, 0.7289, 0.0198], ["O", 0.3543, 0.7667, 0.8292], ["O", 0.3053, 0.6449, 0.3256], ["O", 0.4759, 0.5859, 0.5209], ["O", 0.773, 0.191, 0.4484], ["Sn", 0.0601, 0.4277, 0.3677], ["O", 0.7451, 0.5982, 0.3723], ["O", 0.2847, 0.3962, 0.3661], ["Sc", 0.3876, 0.9223, 0.9208], ["O", 0.4427, 0.2225, 0.1704], ["O", 0.2652, 0.9947, 0.0302], ["Sn", 0.0393, 0.1468, 0.21], ["O", 0.6707, 0.801, 0.8517], ["O", 0.6642, 0.9595, 0.0906], ["O", 0.852, 0.9371, 0.283], ["Sn", 0.9746, 0.5103, 0.8119], ["O", 0.0333, 0.3223, 0.2237], ["O", 0.6234, 0.5821, 0.0242], ["Sn", 0.1062, 0.9925, 0.9411], ["O", 0.8783, 0.9952, 0.5256]]}, "run_times": ["r²SCAN and HSE06 on the channel's crystal in our DFT code (8 atoms): 227 s on 16 vCPUs (AMD EPYC).", "melt, quench and vibrations of the glass with PET-MAD, 6 runs (112 atoms): 2,767 to 2,899 s each on 4 vCPUs (AMD EPYC).", "r²SCAN relaxation of the glass in our DFT code, 6 runs (112 atoms): 122 to 1,559 s each on 16 vCPUs (AMD EPYC, Intel Xeon).", "levels of the glass in our DFT code, once with HSE06 and twice with dielectric-dependent PBE0, 6 runs (112 atoms): 342 to 696 s each on 16 vCPUs (AMD EPYC, Intel Xeon).", "melt and quench of the insulator on the channel with PET-MAD, 10 runs (230 atoms): 563 to 1,586 s each on 16 vCPUs (AMD EPYC, Intel Xeon).", "r²SCAN relaxation of the stack in our DFT code, 10 runs (230 atoms): 217 to 622 s each on 16 vCPUs (AMD EPYC)."]}